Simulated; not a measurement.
{"formula": "ScNbO4", "space_group": "P2/c", "property": "point defect", "of": {"defect": "Mg on Sc's site"}, "method": {"name": "HSE06 supercell at one k-point, with the atoms relaxed from where r²SCAN left them after a search in PBEsol, and corrected for its size, with r²SCAN's changes of energy in a larger supercell of 240 atoms", "program": "VASP 6.6.1, with our DFT code for the band gap and the permittivities, and pydefect 0.10.1 for the correction", "known_error": "Only two deep acceptors' levels were checked, which were 0.06 and 0.13 eV deeper than measured; it binds localised holes less deeply than our study in r²SCAN, by up to 2 eV in the widest gaps; those tests had no larger supercell and no relaxation in the hybrid."}, "notes": ["Charges from +3 to −1 were calculated, in a supercell of 96 atoms whose images lie 11.2 Å apart. There, at one mean-value k-point, away from Γ, VASP relaxed 41 defect structures with PBEsol, and then, with r²SCAN, the best at each charge that the defect held. A relaxation stops, often at its first step in the second functional, once it is predicted to gain under 4 meV more in the first or 8 meV in the second, and that gain is counted. One that runs out of steps may have up to 50 meV left. The size correction (after Kumagai and Oba) uses a static permittivity of 19 to 32 by axis.", "This Mg has no valence electron left to give once the defect's charge is −1, so at +1 and +3 the further holes are on the host's atoms. Only the nearest neighbours are listed, so longer bonds may be left out.", "In such a compound of Nb, HSE06's gap may be too wide as well as too narrow, and the levels' depths err with it.", "The remaining notes are on the crystal's structure and ground state.", "In a wide-gap oxide of Ti, V, Nb, Ta, Mo or W, the gap in r²SCAN is typically 0 to 15% below the measured edge of absorption, by our tests."], "caution": "Some of these results are doubtful; see the notes after them.", "structure": {"cell": {"a": 4.821, "b": 5.689, "c": 5.093, "beta": 91.08}, "sites": [["Sc", "2e", 0, 0.1824, 0.25], ["Nb", "2f", 0.5, 0.6838, 0.25], ["O", "4g", 0.236, 0.1144, 0.5928], ["O", "4g", 0.2815, 0.3937, 0.0621]], "relaxed_in": "r²SCAN", "starting_structure": "a calculated one from the Materials Project"}, "values": {"host_band_gap_eV": 5.21, "stable_charges": [3, 1, -1], "further_charges_may_be_stable": true, "transition_levels": [{"charges": "+3/+1", "above_valence_band_eV": 0.9, "below_conduction_band_eV": 4.31}, {"charges": "+1/-1", "above_valence_band_eV": 0.99, "below_conduction_band_eV": 4.22}]}, "ground_state": {"method": "r²SCAN", "program": "our DFT code", "energy_above_hull_meV_per_atom": 0, "magnetic_order": "none"}, "notes_on_the_results": {"notes": ["VASP then relaxed the perfect cell and five of the defect's structures in HSE06, on the same lattice. The perfect cell's atoms moved by up to 0.02 Å, which gained 0.12 eV, and the defect's structures were given the same moves beforehand. The valence-band top is the perfect cell's highest level, moved by r²SCAN's step from its k-point to the true top. The gap of 5.21 eV is HSE06's by our DFT code on r²SCAN's structure, plus the 0.08 eV by which relaxing widened it at the cell's k-point.", "With r²SCAN, VASP also relaxed the states that are stable or nearly so in a larger supercell, of 240 atoms whose images lie 15.4 Å apart, and corrected them likewise. That changed their energies by +0.19 eV at +3, −0.07 eV at +2, +0.08 eV at +1, −0.01 eV at 0 and −0.02 eV at −1. HSE06 wasn't run in that cell, and its energies at those charges are given the same changes.", "As the Fermi level rises through the gap, the defect's charge goes from +3 to +1, then −1. (+3/+1) lies 0.90 eV above the valence-band top and 4.31 eV below the conduction-band bottom. It takes more than one electron at once (negative U), and there the charge +2 lies 0.37 eV higher. (+1/−1) lies 0.99 eV above the valence-band top and 4.22 eV below the conduction-band bottom. It takes more than one electron at once, but there the charge 0 lies 0.08 eV higher, so near that a negative U isn't shown.", "Counting from the valence-band top, the study from r²SCAN's energies, in HSE06's gap of 5.13 eV on r²SCAN's structure, has (+3/0) at 0.78 eV; (0/−1) at 0.94 eV. That study's energy at a charge of 0 isn't plain r²SCAN's, whose self-interaction tends to spread a carrier. The trapped hole's energy is taken from its orbital, as calculated in the same structure without that carrier.", "At a charge of −1, it has 6 O at 2.08 to 2.17 Å, where Sc had 6 O at 2.07 to 2.20 Å. At a charge of +1, it has 6 O at 1.99 to 2.19 Å, where Sc had 6 O at 2.07 to 2.20 Å, and 2 O atoms have moved 0.7 Å off their sites, and two O have formed a bond of 1.47 Å. At a charge of +3, it has 4 O at 1.94 to 2.05 Å, where Sc had 6 O at 2.07 to 2.20 Å (of which 2 O are now 2.46 to 2.74 Å away), and lies 0.4 Å off the site, and one O atom has moved 1.7 Å off its site, and two O have formed a bond of 1.40 Å.", "The defect's own relaxation in HSE06 gained 0.09 eV at +3, 0.18 eV at +2, 0.03 eV at +1, 0.02 eV at 0 and 0.00 eV at −1. With self-interaction taken out, the study in r²SCAN traps a hole 0.94 eV from the valence-band top, at a charge of 0. Methods can differ by half an eV or more on such a carrier, even on one structure.", "The following capture's numbers are only for information, and aren't settled, since one of its two states isn't counted as stable. At a charge of 0 the defect can capture an electron from the conduction-band bottom, which frees 4.30 eV. The atoms then move, by 2.7 amu^½ Å in mass-weighted distance, and give 1.50 eV to phonons, so the emission peaks at 2.80 eV. Of that relaxation, 0.31 eV is the correction for the cell's size, mostly for the ions' polarisation beyond it. The motion and its forces are only those within the cell. By the forces that set off that motion, the phonons' mean energy is 56 meV, and so the Huang–Rhys factor is 27. That makes the band 0.68 eV wide at half its height in the cold, and 0.77 eV at 300 K. The two states' parabolas cross 1.3 eV up, which is the classical barrier to capture without light. Any error in HSE06's gap passes into these energies. This capture is at the level (0/−1), 0.91 eV above the valence-band top and 4.30 eV below the conduction-band bottom. That isn't among the levels above, since the state at a charge of 0 misses being stable by 0.08 eV where it comes nearest. In that state, with one unpaired electron and 78% of the atoms' spin on one O, it has 6 O at 2.06 to 2.16 Å, where Sc had 6 O at 2.07 to 2.20 Å."]}, "run_times": {"this_property": ["Our DFT code, r²SCAN single point (12 atoms, 72 k-points): 7 s on 4 vCPUs (AMD EPYC).", "Our DFT code, HSE06 single point with band energies (12 atoms, 40 k-points, bands at 12 k-points): 70 s on 16 vCPUs (AMD EPYC).", "Our DFT code, r²SCAN single point with band energies (12 atoms, 144 k-points, bands at 4 k-points): 11 s on 4 vCPUs (AMD EPYC).", "Our DFT code, r²SCAN DFPT Γ-point phonons, permittivity and Born charges with their ground state (12 atoms, 72 k-points, further k-points of its own for the field's response): 17 s on 16 vCPUs (AMD EPYC).", "pydefect, finite-size charge corrections, 60 runs: 2 to 4 s each on 4 vCPUs, summing to 2.5 min.", "Its runs, timed or not, include those on the perfect crystal, and the semilocal search for the defect's structures."]}}